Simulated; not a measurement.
{"formula": "C7H7N3O2", "space_group": "Pc", "property": "electric field gradients and quadrupole couplings", "method": {"name": "r²SCAN+rVV10", "program": "dft", "known_error": "In our tests on 74 crystals, 83 quadrupole couplings of various elements lay typically 10% from the measured ones, and within 25% four times in five, though small ones can be far off."}, "notes": ["The gradients are for atoms at rest. Vzz is the tensor's principal value of largest size. A coupling is the size of eQVzz/h, for the isotope's tabulated quadrupole moment Q (Stone, IAEA, INDC(NDS)-0833, 2021). A site's number counts its element's sites in the structure's order.", "Our tests had no ²H, and no ¹⁴N in a molecule. Where water or a CH₃, NH₃ or NH₄ group turns, a measured coupling is an average, and can be far smaller."], "caution": "Some of these results are doubtful; see the notes after them.", "structure": {"cell": {"a": 3.653, "b": 6.288, "c": 15.122, "beta": 97.52}, "sites": [["C", "2a", 0, -0.0072, 0], ["C", "2a", 0.035, 0.2045, 0.8395], ["C", "2a", 0.1261, 0.1157, 0.431], ["C", "2a", 0.1433, 0.0084, 0.3508], ["C", "2a", 0.7716, 0.3109, 0.0669], ["C", "2a", 0.8925, 0.2076, 0.9912], ["C", "2a", 0.9072, 0.3104, 0.9089], ["H", "2a", 0.0464, 0.2822, 0.7761], ["H", "2a", 0.2185, 0.2787, 0.4389], ["H", "2a", 0.4772, 0.2612, 0.6348], ["H", "2a", 0.5189, 0.506, 0.6884], ["H", "2a", 0.7532, 0.2145, 0.1262], ["H", "2a", 0.8126, 0.4731, 0.9001], ["H", "2a", 0.9828, 0.0875, 0.5627], ["O", "2a", 0.3248, 0.0175, 0.2108], ["O", "2a", 0.3407, 0.3116, 0.2864], ["N", "2a", 0.277, 0.1179, 0.2789], ["N", "2a", 0.593, 0.4069, 0.6402], ["N", "2a", 0.6876, 0.4887, 0.5657]], "relaxed_in": "r²SCAN+rVV10", "starting_structure": "a measured one from the Crystallography Open Database"}, "values": {"sites": {"C1": {"Vzz_1e21_V_per_m2": 2.69, "asymmetry": 0.14}, "C2": {"Vzz_1e21_V_per_m2": 3.33, "asymmetry": 0.32}, "C3": {"Vzz_1e21_V_per_m2": 3.42, "asymmetry": 0.3}, "C4": {"Vzz_1e21_V_per_m2": -2.74, "asymmetry": 0.95}, "C5": {"Vzz_1e21_V_per_m2": 1.28, "asymmetry": 0.92}, "C6": {"Vzz_1e21_V_per_m2": 3.62, "asymmetry": 0.12}, "C7": {"Vzz_1e21_V_per_m2": 2.82, "asymmetry": 0.18}, "H1": {"Vzz_1e21_V_per_m2": 2.86, "asymmetry": 0.04, "isotope": "2H", "quadrupole_coupling_size_MHz": 0.197, "highest_NQR_line_MHz": 0.15}, "H2": {"Vzz_1e21_V_per_m2": 2.84, "asymmetry": 0.04, "isotope": "2H", "quadrupole_coupling_size_MHz": 0.196, "highest_NQR_line_MHz": 0.149}, "H3": {"Vzz_1e21_V_per_m2": 3.69, "asymmetry": 0.18, "isotope": "2H", "quadrupole_coupling_size_MHz": 0.255, "highest_NQR_line_MHz": 0.202}, "H4": {"Vzz_1e21_V_per_m2": 3.16, "asymmetry": 0.21, "isotope": "2H", "quadrupole_coupling_size_MHz": 0.219, "highest_NQR_line_MHz": 0.175}, "H5": {"Vzz_1e21_V_per_m2": 2.67, "asymmetry": 0.13, "isotope": "2H", "quadrupole_coupling_size_MHz": 0.184, "highest_NQR_line_MHz": 0.144}, "H6": {"Vzz_1e21_V_per_m2": 2.86, "asymmetry": 0.05, "isotope": "2H", "quadrupole_coupling_size_MHz": 0.198, "highest_NQR_line_MHz": 0.151}, "H7": {"Vzz_1e21_V_per_m2": 2.87, "asymmetry": 0.07, "isotope": "2H", "quadrupole_coupling_size_MHz": 0.199, "highest_NQR_line_MHz": 0.152}, "O1": {"Vzz_1e21_V_per_m2": -21.3, "asymmetry": 0.83, "isotope": "17O", "quadrupole_coupling_size_MHz": 13.2, "highest_NQR_line_MHz": 3.59}, "O2": {"Vzz_1e21_V_per_m2": -21.0, "asymmetry": 0.87, "isotope": "17O", "quadrupole_coupling_size_MHz": 13.0, "highest_NQR_line_MHz": 3.51}, "N1": {"Vzz_1e21_V_per_m2": -2.42, "asymmetry": 0.58, "Vzz_axis": "at 61° to its shortest bond (to O)", "isotope": "14N", "quadrupole_coupling_size_MHz": 1.19, "highest_NQR_line_MHz": 1.07}, "N2": {"Vzz_1e21_V_per_m2": -9.04, "asymmetry": 0.62, "Vzz_axis": "at 81° to the line to its nearest atom, an H", "isotope": "14N", "quadrupole_coupling_size_MHz": 4.47, "highest_NQR_line_MHz": 4.05}, "N3": {"Vzz_1e21_V_per_m2": -11.8, "asymmetry": 0.1, "Vzz_axis": "at 44° to its shortest bond (to C)", "isotope": "14N", "quadrupole_coupling_size_MHz": 5.84, "highest_NQR_line_MHz": 4.53}}}, "ground_state": {"method": "r²SCAN+rVV10", "program": "dft", "energy_above_hull_meV_per_atom": 419, "magnetic_order": "none"}, "notes_on_the_results": {"notes": ["By Löwdin's projections, N1's p orbital along the axis of Vzz holds 1.13 electrons, and the two across it 1.07 each on average; N2's p orbital along the axis of Vzz holds 1.65 electrons, and the two across it 1.21 each on average; N3's p orbital along the axis of Vzz holds 1.59 electrons, and the two across it 1.06 each on average. These counts move charge from anions to cations, so they compare only between sites with like neighbours, and to about 0.03 electron. In our tests such counts followed large changes of a gradient, but not always those of about 10%.", "Where the asymmetry is near 1, Vzz's sign and axis say little.", "The remaining notes are on the crystal's structure and ground state.", "Its volume ends 5% smaller than in the measured structure from which it began. The calculation leaves out thermal and zero-point expansion.", "In our tests on crystals of molecules, so narrow a gap in r²SCAN+rVV10 was typically 25 to 40% narrower than HSE06's, which may itself be too narrow."]}, "run_times": {"this_property": ["r²SCAN+rVV10 single point with electric field gradients (38 atoms, 108 k-points): 22 s on 16 vCPUs (AMD EPYC).", "r²SCAN+rVV10 single point (38 atoms, 108 k-points): 29 s on 16 vCPUs (AMD EPYC).", "Together these used 14 vCPU-minutes."]}}